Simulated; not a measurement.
{"material": "amorphous SiO₂/largely crystalline HfO₂ with an oxide layer of 75% La and 25% Ga", "family": "dipole layers between amorphous silica and largely crystalline hafnia", "design": {"dopant": "La", "codopant": "Ga", "share": 25}, "added_cations_1e14_per_cm2": {"Ga": 1.81, "La": 5.44}, "method": "Learned potentials made this structure. NEP89 quenched the two films, and PET-MAD relaxed them, and then, with every mass set to 25 u, melted the middle of the stack at 5000 K, held it at 3200 K for 4.5 ps, cooled it to 1400 K in 9 ps and then to 100 K, and relaxed it. r²SCAN at 500 eV (PAW, Γ point, dipole correction) then relaxed it for up to 12 steps, towards 0.12 eV/Å. Atoms tagged 0 stayed where the potentials put them, and those tagged 2 moved as one body. The undoped stacks' and crystalline oxides' values were calculated beforehand in the DFT code, with the same PAW files. A threshold shift is the vacuum step of a blank, which is the same stack with a layer of HfO₂, less this stack's.", "check_against_measurements": "This method missed its check: for six elements, differences between mean shifts were 0.32 V off, where 0.25 was allowed and predicting no change gives 0.44. That supports a large change's direction, and not its size. The other quantities are unchecked. No measured shift was compared for Ga.", "limits": "There is no silicon channel, gate metal or fixed charge, and the layer was put at the interface by hand. The potentials have no explicit long-range electrostatics. PET-MAD's energies favour large dipoles more than r²SCAN's do, so it probably exaggerates differences between layers. The slab's free faces can set its gap. The melt's height is fixed by an assumed volume for each oxide, which the added thickness mostly repeats.", "note": "This is one small glass. Its step scatters from glass to glass by 0.6 to 1.2 V, depending on the layer, so only the mean of many is a prediction. A state's shares are as the DFT code divides it among the atoms, and another division would give other shares.", "zero_of_the_shifts": "The blank only adds HfO₂ to HfO₂, which should shift nothing, yet its vacuum step lies 0.26 ± 0.05 V from that of the stack with no layer, for an unknown cause. So the zero of these shifts is unsure by about that much, and those from the blank were mostly more negative than the measured ones.", "threshold_shift_of_all_cells_V": {"mean": -0.557, "standard_error": 0.062, "cells": 128, "mean_from_the_stack_with_no_layer": -0.292}, "r2SCAN": {"vacuum_step_hafnia_less_silica_eV": 0.485, "slab_gap_eV": 3.459, "highest_filled_state_shares": {"O": 0.95, "Si": 0.0, "Hf": 0.05, "La": 0.0, "Ga": 0.0}, "lowest_empty_state_shares": {"O": 0.65, "Si": 0.19, "Hf": 0.01, "La": 0.13, "Ga": 0.02}, "threshold_shift_V": -2.107, "largest_force_left_eV_per_angstrom": 0.053, "dopants": {"Ga": {"effective_coordination_number": 4.36, "oxygen_bond_angstrom": 1.895, "share_of_its_oxygens_on_Si": 0.22, "share_of_its_oxygens_on_Hf": 0.67}, "La": {"effective_coordination_number": 4.78, "oxygen_bond_angstrom": 2.377, "share_of_its_oxygens_on_Si": 0.21, "share_of_its_oxygens_on_Hf": 0.71}}, "Si_O_Si_bridges": 43, "oxygens_on_one_Si": 10, "O_O_bonds": 0}, "structure_from_the_learned_potentials": {"cell_angstrom": [10.5, 10.5, 29.0], "elements": "O Si O Si O O O Si Si Si Si O O O O O O O Si O O O O O O O O Si Si O O O Si Si Si Si O O O O O Si O Si Si O O Si O O O Si Si Si O O Si O O O O O O O O O O Si Si O O Si O O O O Hf O Hf O Hf O O O O O O O Hf O O O O Hf O Hf Hf Hf Hf Hf O O O O O O O O Hf Hf O O O O O O O O Hf Hf O O Hf O Hf O O Hf O Hf O Hf O O Hf O Hf O Hf Hf O Hf O O O La La La La Ga La O O O Ga O O La O O O O O O", "tags": "11100011011101111000110011011101001011001111000111100000000100000100000112211211111112122112122122112222121111211122211212222222211211212212112211111111111111111111", "positions_angstrom": [[8.392, 4.209, 14.237], [2.988, 1.991, 12.184], [6.377, 2.88, 9.613], [8.991, 2.382, 6.288], [5.299, 9.043, 7.187], [9.316, 6.219, 5.202], [5.806, 7.583, 17.74], [9.507, 1.736, 11.247], [4.609, 7.704, 7.77], [0.402, 4.577, 10.344], [7.773, 3.113, 13.219], [10.34, 0.343, 11.398], [9.418, 9.768, 7.55], [4.604, 0.342, 15.314], [7.11, 5.435, 9.682], [4.383, 7.325, 11.83], [3.706, 5.684, 9.45], [3.86, 3.095, 8.075], [1.38, 1.75, 6.647], [6.755, 5.609, 5.194], [3.244, 1.96, 18.76], [5.031, 7.704, 9.399], [10.026, 8.776, 5.201], [5.055, 3.831, 5.936], [7.392, 3.879, 11.842], [8.404, 1.316, 10.095], [8.08, 2.36, 7.642], [4.619, 6.494, 10.482], [0.733, 6.841, 12.696], [1.839, 9.966, 9.985], [10.437, 7.407, 7.4], [3.906, 0.727, 12.692], [5.292, 5.45, 5.868], [2.692, 6.386, 6.219], [2.577, 0.776, 9.353], [8.342, 5.941, 8.828], [5.27, 5.087, 11.143], [9.727, 5.408, 9.539], [0.071, 2.704, 6.56], [8.96, 0.892, 5.584], [1.747, 4.178, 9.506], [1.147, 1.578, 14.441], [10.257, 3.12, 10.815], [0.574, 9.5, 10.874], [9.948, 10.167, 6.051], [8.339, 5.241, 7.387], [8.464, 3.611, 5.369], [7.359, 1.716, 8.931], [1.068, 10.442, 14.567], [10.307, 2.304, 14.941], [6.402, 2.583, 13.993], [4.161, 2.634, 6.553], [5.199, 0.071, 7.702], [8.218, 5.172, 5.768], [0.951, 0.298, 6.049], [2.693, 2.35, 5.882], [10.4, 7.28, 5.769], [2.547, 5.174, 7.312], [3.906, 0.121, 8.68], [10.086, 8.689, 9.883], [8.208, 7.57, 8.669], [5.4, 6.366, 7.235], [3.919, 6.022, 5.185], [6.625, 0.3, 8.41], [1.715, 1.569, 8.21], [2.859, 1.799, 10.558], [4.995, 1.237, 6.576], [9.597, 8.398, 8.399], [3.162, 4.442, 8.64], [3.12, 7.67, 7.113], [1.366, 6.71, 5.367], [6.522, 4.218, 10.561], [1.834, 4.788, 18.528], [2.032, 9.577, 23.811], [2.033, 6.08, 23.815], [8.003, 5.407, 16.488], [0.057, 4.255, 19.476], [2.03, 2.577, 23.811], [4.8, 7.934, 19.626], [8.693, 4.77, 19.069], [9.565, 3.689, 16.157], [0.346, 6.175, 20.21], [4.92, 8.04, 15.203], [5.773, 6.176, 20.06], [0.481, 2.454, 20.199], [4.437, 4.33, 21.802], [2.106, 8.33, 16.243], [9.686, 4.335, 21.8], [3.182, 7.828, 23.387], [5.838, 9.618, 20.079], [3.233, 9.469, 20.027], [9.69, 7.827, 21.802], [5.674, 4.997, 17.593], [3.179, 0.828, 23.384], [6.958, 0.83, 21.998], [8.076, 6.428, 14.493], [0.596, 9.578, 22.282], [5.847, 6.079, 22.286], [1.805, 6.197, 17.069], [9.94, 7.876, 19.703], [9.683, 0.834, 21.799], [1.712, 4.33, 21.997], [9.723, 9.582, 23.75], [9.721, 2.582, 23.751], [1.496, 0.313, 17.515], [9.725, 6.079, 23.757], [3.216, 7.255, 18.544], [8.125, 8.142, 15.502], [2.223, 9.072, 18.361], [0.05, 1.011, 18.701], [6.962, 4.331, 21.996], [2.092, 6.778, 13.565], [3.406, 5.675, 15.991], [10.348, 2.87, 17.831], [4.433, 0.829, 21.801], [7.284, 6.079, 23.814], [4.474, 9.58, 23.759], [5.969, 5.526, 14.891], [4.478, 0.676, 19.749], [8.428, 0.83, 23.383], [8.234, 7.696, 18.851], [4.474, 6.077, 23.755], [8.433, 7.828, 23.386], [1.717, 7.829, 21.995], [3.179, 4.327, 23.385], [7.28, 2.581, 23.812], [6.964, 7.828, 21.997], [5.843, 2.58, 22.285], [7.283, 9.578, 23.812], [6.405, 3.801, 16.05], [9.914, 6.836, 13.62], [5.845, 9.578, 22.286], [0.499, 9.65, 19.87], [2.361, 2.15, 15.341], [0.594, 2.58, 22.282], [6.496, 10.144, 13.3], [8.431, 4.33, 23.385], [1.708, 0.829, 21.995], [3.465, 1.378, 16.779], [0.596, 6.08, 22.286], [5.504, 2.408, 20.125], [7.324, 5.984, 18.416], [4.439, 7.835, 21.804], [4.47, 2.579, 23.754], [8.735, 1.928, 12.665], [3.054, 8.99, 14.235], [3.991, 5.354, 13.527], [4.157, 4.104, 19.27], [6.293, 9.471, 16.397], [5.39, 1.002, 13.772], [6.607, 8.699, 11.748], [4.22, 10.158, 17.799], [7.868, 2.686, 16.569], [1.507, 1.907, 12.868], [5.003, 6.532, 16.339], [3.671, 3.373, 12.572], [7.225, 7.021, 12.816], [10.213, 9.163, 16.056], [0.549, 7.775, 18.012], [0.773, 5.607, 11.581], [4.866, 2.732, 16.688], [0.917, 8.401, 12.019], [0.282, 5.336, 16.197], [9.249, 10.484, 17.684]]}, "structure_after_r2SCAN": {"cell_angstrom": [10.5, 10.5, 29.0], "elements": "O Si O Si O O O Si Si Si Si O O O O O O O Si O O O O O O O O Si Si O O O Si Si Si Si O O O O O Si O Si Si O O Si O O O Si Si Si O O Si O O O O O O O O O O Si Si O O Si O O O O Hf O Hf O Hf O O O O O O O Hf O O O O Hf O Hf Hf Hf Hf Hf O O O O O O O O Hf Hf O O O O O O O O Hf Hf O O Hf O Hf O O Hf O Hf O Hf O O Hf O Hf O Hf Hf O Hf O O O La La La La Ga La O O O Ga O O La O O O O O O", "tags": "11100011011101111000110011011101001011001111000111100000000100000100000112211211111112122112122122112222121111211122211212222222211211212212112211111111111111111111", "positions_angstrom": [[8.705, 4.028, 14.1], [3.277, 1.813, 12.14], [6.427, 2.816, 9.618], [8.991, 2.382, 6.288], [5.299, 9.043, 7.187], [9.316, 6.219, 5.202], [6.425, 7.362, 17.543], [9.6, 1.637, 11.164], [4.609, 7.704, 7.77], [0.416, 4.518, 10.293], [7.95, 3.019, 13.124], [10.44, 0.263, 11.364], [9.418, 9.768, 7.55], [4.802, 0.171, 15.146], [7.101, 5.412, 9.652], [4.61, 7.272, 11.83], [3.674, 5.683, 9.484], [3.86, 3.095, 8.075], [1.38, 1.75, 6.647], [6.755, 5.609, 5.194], [3.877, 1.618, 18.764], [5.03, 7.676, 9.375], [10.026, 8.776, 5.201], [5.055, 3.831, 5.936], [7.486, 3.83, 11.792], [8.507, 1.226, 10.003], [8.08, 2.36, 7.642], [4.688, 6.454, 10.464], [0.97, 6.722, 12.623], [1.892, 9.925, 9.935], [10.437, 7.407, 7.4], [4.306, 0.553, 12.429], [5.292, 5.45, 5.868], [2.692, 6.386, 6.219], [2.591, 0.773, 9.347], [8.342, 5.941, 8.828], [5.284, 4.992, 11.075], [9.717, 5.363, 9.522], [0.071, 2.704, 6.56], [8.96, 0.892, 5.584], [1.736, 4.126, 9.431], [1.434, 1.33, 14.453], [10.313, 3.046, 10.761], [0.668, 9.417, 10.85], [9.948, 10.167, 6.051], [8.339, 5.241, 7.387], [8.464, 3.611, 5.369], [7.399, 1.672, 8.925], [1.329, 10.199, 14.571], [10.589, 2.116, 14.826], [6.607, 2.477, 13.922], [4.161, 2.634, 6.553], [5.199, 0.071, 7.702], [8.218, 5.172, 5.768], [0.951, 0.298, 6.049], [2.693, 2.35, 5.882], [10.4, 7.28, 5.769], [2.547, 5.174, 7.312], [3.906, 0.121, 8.68], [10.132, 8.647, 9.866], [8.208, 7.57, 8.669], [5.4, 6.366, 7.235], [3.919, 6.022, 5.185], [6.625, 0.3, 8.41], [1.715, 1.569, 8.21], [2.95, 1.785, 10.529], [4.995, 1.237, 6.576], [9.597, 8.398, 8.399], [3.162, 4.442, 8.64], [3.12, 7.67, 7.113], [1.366, 6.71, 5.367], [6.574, 4.165, 10.543], [2.475, 4.335, 18.358], [2.865, 9.182, 23.608], [2.866, 5.684, 23.612], [8.481, 5.167, 16.311], [0.677, 3.878, 19.323], [2.863, 2.182, 23.609], [5.466, 7.598, 19.456], [9.346, 4.492, 18.8], [9.95, 3.418, 16.183], [1.082, 5.789, 20.006], [5.286, 7.804, 15.017], [6.512, 5.838, 19.877], [1.24, 2.105, 20.022], [5.27, 3.934, 21.599], [2.629, 8.106, 16.111], [10.519, 3.94, 21.598], [4.015, 7.433, 23.184], [6.564, 9.235, 19.873], [3.963, 9.085, 19.837], [10.523, 7.432, 21.599], [6.158, 4.799, 17.465], [4.012, 0.432, 23.181], [7.79, 0.435, 21.795], [8.389, 6.204, 14.387], [1.429, 9.182, 22.079], [6.68, 5.684, 22.083], [2.33, 5.813, 17.024], [10.596, 7.471, 19.549], [10.516, 0.439, 21.596], [2.545, 3.934, 21.794], [10.556, 9.186, 23.547], [10.554, 2.186, 23.549], [2.055, 0.027, 17.504], [10.558, 5.684, 23.554], [3.876, 6.915, 18.314], [8.466, 7.924, 15.373], [2.854, 8.751, 18.208], [0.586, 0.621, 18.7], [7.794, 3.935, 21.793], [2.384, 6.617, 13.376], [3.877, 5.422, 15.835], [10.783, 2.453, 17.752], [5.266, 0.434, 21.599], [8.117, 5.684, 23.612], [5.307, 9.185, 23.556], [6.368, 5.346, 14.777], [5.227, 0.334, 19.56], [9.261, 0.434, 23.18], [8.904, 7.369, 18.666], [5.307, 5.681, 23.552], [9.266, 7.433, 23.183], [2.55, 7.433, 21.793], [4.012, 3.932, 23.183], [8.113, 2.186, 23.61], [7.797, 7.432, 21.795], [6.676, 2.185, 22.082], [8.116, 9.182, 23.609], [6.761, 3.585, 15.932], [10.248, 6.682, 13.653], [6.678, 9.183, 22.084], [1.203, 9.221, 19.738], [2.618, 1.911, 15.385], [1.427, 2.184, 22.08], [6.828, 10.009, 13.462], [9.264, 3.934, 23.182], [2.541, 0.433, 21.792], [3.842, 1.151, 16.74], [1.429, 5.685, 22.083], [6.287, 2.02, 19.901], [7.922, 5.717, 18.24], [5.272, 7.439, 21.602], [5.303, 2.183, 23.551], [8.806, 1.781, 12.556], [3.372, 8.81, 14.128], [4.294, 5.197, 13.508], [4.805, 3.736, 19.161], [6.691, 9.314, 16.081], [5.638, 0.885, 13.677], [6.799, 8.577, 11.836], [4.799, 9.93, 17.604], [8.198, 2.463, 16.491], [1.851, 1.599, 12.877], [5.443, 6.355, 16.261], [3.98, 3.161, 12.598], [7.571, 6.846, 12.671], [10.614, 8.77, 16.035], [1.189, 7.41, 17.873], [0.849, 5.525, 11.498], [5.23, 2.534, 16.597], [1.055, 8.286, 11.938], [0.769, 4.991, 16.202], [9.788, 10.103, 17.655]]}, "run_times": ["melt and quench of 2 cells with the learned potential PET-MAD, 64 runs (164 atoms): 2,234 to 7,259 s each on 4 vCPUs (AMD EPYC, Intel Xeon).", "r²SCAN relaxation, 128 runs (164 atoms): 120 to 1,363 s each on 16 vCPUs (AMD EPYC, Intel Xeon).", "HSE06 single point, 4 runs (164 atoms): 431 to 812 s each on 16 vCPUs (AMD EPYC, Intel Xeon)."]}